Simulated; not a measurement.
{"formula": "LaRhAu2", "space_group": "C2/c", "property": "relaxed structure and formation energy", "method": {"name": "r²SCAN", "program": "dft", "known_error": "On alloys and other crystals with few anions or none in our tests, it missed measured formation enthalpies by 0.05 eV per atom and volumes by 1.5% on average. Its competing phases and elements may have used any of our builds. Put on one zero, their energies agreed within 0.13 meV per atom in nine of ten, but about one magnetic run in fifty ended in another state."}, "notes": ["A learned potential took the relaxation's first steps, and DFT finished it. No distortion of lower symmetry was looked for, except any that an order of spins or orbitals brings, so the crystal may be unstable against one.", "The values with spin–orbit coupling rest on a further run, with no atom moved. All the others leave it out.", "The hull is built from a list of measured and predicted phases of these elements, in the same method. Most of those were relaxed by a learned potential and then loosely by DFT, which in a few left the potential's cell as it was.", "In our tests the cohesive energies of 22 transition metals missed by 0.4 eV per atom on average, and a compound carries its elements' errors in proportion.", "The states at the Fermi level are averaged over about 0.1 eV.", "The formation energy is relative to double hcp La, fcc Rh and fcc Au.", "Our list of phases has no other structure of this formula, so none was compared."], "caution": "Some of these results are doubtful; see the notes after them.", "values": {"formation_energy_eV_per_atom": -0.681, "energy_above_hull_meV_per_atom": 24, "cohesive_energy_eV_per_atom": 4.73, "band_gap_eV": 0.0, "states_at_fermi_level_per_eV_per_atom": 0.36, "unenhanced_sommerfeld_coefficient_mJ_per_K2_per_mol_of_atoms": 0.85, "density_g_per_cm3": 12.48, "volume_Å3_per_atom": 21.14, "magnetic_order": "none", "formation_energy_with_spin_orbit_eV_per_atom": -0.685, "band_gap_with_spin_orbit_eV": 0.0, "states_at_fermi_level_with_spin_orbit_per_eV_per_atom": 0.35, "dimensions_of_bonding": 3, "is_polar": false, "nearest_neighbours_Å": {"Au–Au": 2.69, "Rh–Au": 2.69, "La–Rh": 2.93}, "neighbours": {"La": "4 Rh (2 at 2.93 and 2 at 3.14 Å), 8 Au at 3.19 to 3.41 Å and 2 La at 3.98 Å [2 more Au at 3.92 Å]", "Rh": "4 Au (2 at 2.69 and 2 at 2.77 Å), 2 Rh at 2.80 Å and 4 La (2 at 2.93 and 2 at 3.14 Å)", "Au": "6 Au at 2.69 to 3.41 Å, 2 Rh at 2.69 and 2.77 Å and 4 La at 3.19 to 3.41 Å"}, "lowest_mixture_of_other_formulas": [{"formula": "La2Rh3Au4", "space_group": "Fmmm", "share_of_atoms": 0.45, "formation_energy_eV_per_atom": -0.635, "structure_is_by_analogy": true}, {"formula": "LaAu3", "space_group": "P2_1/m", "share_of_atoms": 0.4, "formation_energy_eV_per_atom": -0.774, "structure_is_from": "our own calculations"}, {"formula": "LaRh2", "space_group": "Fd-3m", "share_of_atoms": 0.15, "formation_energy_eV_per_atom": -0.731, "structure_is_from": "the Materials Project"}], "energy_above_that_mixture_meV_per_atom": 24}, "structure": {"cell": {"a": 5.511, "b": 13.205, "c": 5.236, "beta": 117.39}, "sites": [["La", "4e", 0, 0.1426, 0.25], ["Rh", "4e", 0, 0.7573, 0.25], ["Au", "8f", 0.1588, 0.4171, 0.0823]], "relaxed_in": "r²SCAN", "before_relaxation": {"source": "a calculated one from the Alexandria database", "space_group": "C2/c", "cell": {"a": 5.419, "b": 13.324, "c": 5.344, "beta": 117.2}, "sites": [["La", "4e", 0, 0.1442, 0.25], ["Rh", "4e", 0, 0.7525, 0.25], ["Au", "8f", 0.1711, 0.4189, 0.0921]]}}, "notes_on_the_results": {"notes": ["In a separate calculation of its elastic constants at 0 K, a strain lowered the structure's energy, so it came out mechanically unstable. These values are for it undistorted.", "No lower state came from starting with parallel or opposed spins."]}, "run_times": {"relaxation_and_ground_state": ["The learned potential PET-MAD, first guess at the structure, which DFT may not use (8 atoms): 13 s on 4 vCPUs (AMD EPYC).", "r²SCAN single point, 4 runs (8 atoms): from 13 s (240 k-points, light settings) to 16 s (336 k-points, light settings) on 4 vCPUs (AMD EPYC), summing to 57 s.", "r²SCAN single point, 9 runs: from 10 s (8 atoms, 224 k-points, spin-polarised, light settings) to 38 s (16 atoms, 168 k-points, spin-polarised, light settings) on 16 vCPUs, summing to 3.3 min.", "r²SCAN relaxation (8 atoms, 240 k-points, 8 steps): 20 s on 16 vCPUs (AMD EPYC).", "r²SCAN single point with band energies (8 atoms, 240 k-points, bands at 404 k-points): 17 s on 16 vCPUs (AMD EPYC).", "r²SCAN single point with density of states (8 atoms, 160 k-points, 1,280-point k-mesh for the density of states): 14 s on 16 vCPUs (AMD EPYC).", "r²SCAN+SOC single point with density of states (8 atoms, 160 k-points, 1,280-point k-mesh for the density of states): 44 s on 16 vCPUs (AMD EPYC).", "Together these used 83 vCPU-minutes."]}}